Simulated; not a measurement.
{"formula": "Ba3V4(PO4)6", "space_group": "P2_1", "property": "orbital make-up of the electronic states", "method": {"name": "r²SCAN+U (U = 1 eV on V), with Löwdin's projections of the states", "program": "our DFT code", "known_error": "In our tests on eleven compounds of Cr to Ni, VASP's U, which acts on other orbitals than our DFT code's, gave the d states 1 to 9 points more of the valence edge, in one made the lowest empty state another band's, and moved the d states' centre up by up to 0.4 eV and the anion's p down by up to 0.6 in the five where those were compared, while another choice of orbitals often changes a share by 10 to 60% of itself."}, "notes": ["Our DFT code projects the states on free atoms' orbitals, made orthogonal by Löwdin's method, and our own script averages over energy, so counts and shares are approximate.", "A shell's centre is the mean energy of the middle 80% of its filled states, over all its element's atoms, and its marks are the means around their 10% and 90% points. Its count includes its share of the bonds, so a formally empty shell has one too.", "What a shell has below the lowest energy that is counted, as in the 2s bands of N, O and F, is left out, so its count can be short.", "Energies are from the valence-band top, and states are counted down to −12 eV, or −17 for Ba 5p. A shell may have gaps between its marks, so its centre is a mean and needn't be a level. Weight in a distant band can pull a mark far out, and the centre too.", "The U lowers the filled states of the shell that it acts on and raises the empty ones, so these figures depend on its size.", "The shares of the highest filled and the lowest empty state are means over any states that are degenerate with them. Those within 0.3 eV can differ, since a flatter band nearby can outweigh that state.", "The rest of the states lies in shells that aren't named, such as most elements' outer s, or in no orbital, as between the atoms. Most metals' empty p shells aren't projected on, so their neighbours' counts and shares take in part of that weight.", "The empty d shell of Ba is projected on for the shares, and not for the counts.", "The d shell of Ba is wide enough to take in part of the neighbours' states, so its weight in the filled states can be too high.", "These states are calculated without spin–orbit coupling, which would split Ba 5p.", "The remaining notes are on the crystal's structure and ground state.", "In our tests on oxides, the gap in r²SCAN with a U missed measured ones by 0.5 eV on average, and was about as often too wide as too narrow.", "r²SCAN+U can choose the wrong magnetic order, or give one to a crystal that really has none."], "caution": "The crystal's structure or ground state is in some doubt; see the notes after the results.", "structure": {"cell": {"a": 9.888, "b": 9.925, "c": 9.967, "beta": 90.09}, "sites": [["Ba", "2a", 0.0717, 0, 0.1962], ["Ba", "2a", 0.2925, 0.2418, 0.9542], ["Ba", "2a", 0.4303, 0.8676, 0.6648], ["V", "2a", 0.0808, 0.8507, 0.8328], ["V", "2a", 0.1467, 0.2964, 0.5995], ["V", "2a", 0.3564, 0.5929, 0.1041], ["V", "2a", 0.4092, 0.0261, 0.3363], ["P", "2a", 0.0392, 0.6622, 0.1162], ["P", "2a", 0.1256, 0.9824, 0.5234], ["P", "2a", 0.2312, 0.3144, 0.2912], ["P", "2a", 0.2763, 0.5676, 0.7897], ["P", "2a", 0.3698, 0.9042, 0.0202], ["P", "2a", 0.4576, 0.2141, 0.6274], ["O", "2a", 0.0131, 0.5109, 0.0996], ["O", "2a", -0.0043, 0.7263, 0.9803], ["O", "2a", 0.0113, 0.9023, 0.4571], ["O", "2a", 0.0481, 0.2342, 0.7791], ["O", "2a", 0.0917, 0.1323, 0.5104], ["O", "2a", 0.0808, 0.2932, 0.261], ["O", "2a", 0.1597, 0.9421, 0.6673], ["O", "2a", 0.1892, 0.6889, 0.1443], ["O", "2a", 0.1991, 0.7011, 0.7803], ["O", "2a", 0.1978, 0.4609, 0.7124], ["O", "2a", 0.23, 0.9257, 0.9541], ["O", "2a", 0.2575, 0.3554, 0.4353], ["O", "2a", 0.2521, 0.9523, 0.4367], ["O", "2a", 0.2827, 0.5152, 0.9361], ["O", "2a", 0.3012, 0.411, 0.1922], ["O", "2a", 0.2984, 0.1757, 0.2563], ["O", "2a", 0.3112, 0.2137, 0.6827], ["O", "2a", 0.3515, 0.9353, 0.1686], ["O", "2a", 0.4188, 0.5958, 0.7378], ["O", "2a", 0.4282, 0.7622, 0.0009], ["O", "2a", 0.4558, 0.6429, 0.2668], ["O", "2a", 0.463, 1.0061, 0.9491], ["O", "2a", 0.4662, 0.1317, 0.4986], ["O", "2a", 0.4969, 0.8575, 0.4032]], "relaxed_in": "r²SCAN+U (U = 1 eV on V)", "starting_structure": "a calculated one from the Materials Project"}, "values": {"filled_shells": {"Ba 5p": {"electrons_per_atom": 6.0, "centre_eV": -12.41, "lower_mark_eV": -12.6, "upper_mark_eV": -11.6}, "V 3d": {"electrons_per_atom": 3.0, "centre_eV": -2.41, "lower_mark_eV": -7.2, "upper_mark_eV": -0.2}, "P 3p": {"electrons_per_atom": 1.0, "centre_eV": -6.73, "lower_mark_eV": -7.7, "upper_mark_eV": -4.0}, "O 2p": {"electrons_per_atom": 5.1, "centre_eV": -4.47, "lower_mark_eV": -7.8, "upper_mark_eV": -2.2}}, "shares_within_0.3_eV_of_the_valence_band_top_percent": {"V 3d": 73, "O 2p": 24, "Ba 5d": 1, "P 3p": 1, "the rest": 2}, "shares_within_0.3_eV_of_the_conduction_band_bottom_percent": {"V 3d": 85, "O 2p": 12, "P 3p": 1, "Ba 5d": 1, "the rest": 2}, "shares_of_the_highest_filled_state_percent": {"V 3d": 69, "O 2p": 29, "the rest": 1}, "shares_of_the_lowest_empty_state_percent": {"V 3d": 86, "O 2p": 9, "P 3p": 2, "Ba 5d": 1, "the rest": 2}, "other_spins_edge_below_the_valence_band_top_eV": 1.75, "other_spins_edge_above_the_conduction_band_bottom_eV": 1.26, "top_and_bottom_have_opposite_spins": false}, "ground_state": {"method": "r²SCAN+U", "program": "our DFT code", "energy_above_hull_meV_per_atom": 0, "magnetic_order": "ferromagnetic", "kind_of_order_is_decided_in_this_method": false}, "notes_on_the_results": {"notes": ["The highest energy at which Ba 5p holds most of the states is −12.31 eV, and the next band begins 1.95 eV above that.", "The remaining notes are on the crystal's structure and ground state.", "The magnetic order is undecided, since the lowest states are too close to rank with confidence.", "The gap depends on the order: in r²SCAN+U and on the same k-points, another state, with opposed spins and no net moment, has a gap that is 0.10 eV wider.", "The electrons with a U may settle in several states, and this is the lowest that a search found in this cell."]}, "run_times": {"this_property": ["Our DFT code, r²SCAN+U single point with density of states, 2 runs (74 atoms, 3×3×3 k-mesh, 6×6×6 k-mesh for the density of states, spin-polarised): 35 to 36 min each on 16 vCPUs (AMD EPYC).", "Of these, the runs added for the analysis of the shells (methods run: r²SCAN+U) used 9.7 vCPU-hours.", "Of these, the runs added for the analysis of the band edges (methods run: r²SCAN+U) used 9.4 vCPU-hours.", "A calculation may also rest on runs that weren't added for it."]}}